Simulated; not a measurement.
{"formula": "CsLiSO4", "space_group": "Pnma", "property": "relaxed structure and ground state", "method": {"name": "r²SCANh", "program": "dft", "in_general": "The crystal is relaxed with density functional theory in a plane-wave PAW code, using r²SCANh, a hybrid of r²SCAN with a tenth of exact exchange, with spin. DFT starts from a learned potential's guess (PET-MAD or PET-OMat) where that lies near the starting structure, and from the starting structure too where the guess goes far. A few collinear magnetic orders are tried wherever a moment survives, and the relaxation keeps the starting symmetry unless such an order lowers it. All this is at 0 K, for perfectly ordered crystals, without zero-point energy, spin–orbit coupling, a Hubbard U or long-range dispersion forces. Here r²SCAN relaxes each crystal first and searches its magnetic orders. r²SCANh then relaxes it again on a coarser k-mesh, and its energy is corrected to the usual mesh by the change that r²SCAN shows between the two. That leaves an error of about 2 meV per atom in an insulator, and up to 20 in a metal. Where both functionals give a crystal no moments and a gap of over 0.15 eV, and r²SCAN shows that the coarser mesh displaces its structure, that is corrected in the same way."}, "values": {"volume_Å3_per_atom": 16.04, "density_g_per_cm3": 3.49, "formation_energy_eV_per_atom": -2.074, "band_gap_eV": 7.0, "least_direct_gap_eV": 7.0, "magnetic_order": "none"}, "structure": {"cell": {"a": 8.646, "b": 5.445, "c": 9.54}, "sites": [["Cs", "4c", 0.0037, 0.25, 0.2181], ["Li", "4c", 0.3205, 0.25, 0.9169], ["S", "4c", 0.2087, 0.25, 0.5797], ["O", "4c", 0.0392, 0.25, 0.5783], ["O", "4c", 0.2648, 0.25, 0.7253], ["O", "8d", 0.232, 0.5296, 0.0072]], "relaxed_in": "r²SCANh", "starting_structure": "a measured one from the Crystallography Open Database", "before_relaxation": {"space_group": "Pnma", "cell": {"a": 8.82, "b": 5.456, "c": 9.456}, "sites": [["Cs", "4c", 0.0015, 0.25, 0.2157], ["Li", "4c", 0.331, 0.25, 0.916], ["S", "4c", 0.204, 0.25, 0.5831], ["O", "4c", 0.0412, 0.25, 0.594], ["O", "4c", 0.2632, 0.25, 0.726], ["O", "8d", 0.2391, 0.5325, 0.0101]]}}, "measured": ["Measured at an unlisted temperature: a = 8.820 Å, b = 5.456 Å and c = 9.456 Å (Doklady Akademii Nauk SSSR 247, 1384, 1979; COD 1530212). The relaxed volume is 1.3% smaller. In the measured cell, the relaxed fractional coordinates put every atom within 0.15 Å of its measured place."], "notes_on_the_results": {"notes": ["Relaxed CsLiSO₄: space group Pnma, 28 atoms in the primitive cell, 16.04 Å³ per atom, 3.49 g/cm³", "Neighbours: Cs has 11 O at 3.20 to 3.62 Å [4 more O at 3.78 to 3.83 Å]. Li has 4 O (2 at 1.89 and 2 at 1.91 Å) [LiO₄ tetrahedron, angles 106 to 113°]. S has 4 O (2 at 1.47 and 2 at 1.48 Å). O1 has 1 S at 1.47 Å, 1 Li at 1.89 Å and 3 Cs (2 at 3.37 and 1 at 3.45 Å). O2 has 1 S at 1.47 Å, 1 Li at 1.89 Å and 4 Cs (2 at 3.38 and 2 at 3.62 Å). O3 has 1 S at 1.48 Å, 1 Li at 1.91 Å and 2 Cs at 3.20 Å. The shortest Cs–Li distance is 3.65 Å and Cs–S 3.81 Å.", "DFT ends in this structure both from the starting structure and from a learned potential's guess.", "Formation energy: −2.074 eV per atom, from bcc Cs (space group Im-3m), bcc Li (space group Im-3m), orthorhombic S₈ (space group Fddd) and O₂ molecules.", "Magnetism: no moments.", "r²SCAN had relaxed the crystal to 16.14 Å³ per atom.", "Band gap (r²SCANh): 7.00 eV, direct, at Γ. On this structure r²SCAN's gap is 6.14 eV, and direct."]}, "run_times": {"this_calculation": ["The learned potential PET-MAD, first guess at the structure, which DFT may not use (28 atoms): 19 s on 4 vCPUs (Intel Xeon).", "r²SCAN single point, 4 runs (28 atoms): from 9 s (12 k-points) to 53 s (24 k-points, spin-polarised) on 4 vCPUs, summing to 1.8 min.", "r²SCAN single point (28 atoms, 90 k-points): 6 s on 16 vCPUs (AMD EPYC).", "r²SCAN relaxation, 2 runs (28 atoms): 52 s (16 k-points, 8 steps) and 57 s (24 k-points, 7 steps) on 4 vCPUs (AMD EPYC 9R45).", "r²SCANh relaxation (28 atoms, 12 k-points, 5 steps): 4.2 min on 16 vCPUs (Intel Xeon).", "r²SCAN single point with band energies (28 atoms, 24 k-points, bands at 35 k-points): 7 s on 16 vCPUs (AMD EPYC).", "r²SCAN single point with band energies (28 atoms, 24 k-points, bands at 4 k-points): 21 s on 4 vCPUs (Intel Xeon).", "r²SCANh single point (28 atoms, 18 k-points): 46 s on 16 vCPUs (AMD EPYC).", "Together these used 1.7 vCPU-hours."]}}